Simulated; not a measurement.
{"formula": "Ni0.25Mn0.75MoO4", "space_group": "P2/c", "property": "random alloy", "of": {"alloy": "Ni1-xMnxMoO4", "x": 0.75}, "method": {"name": "r²SCAN+U (U = 1.7 eV on Mn, 2.4 eV on Ni and 2.7 eV on Mo) on a special quasirandom cell of 96 atoms, at 0 K and without the entropy of mixing; the gap is HSE06's without spin–orbit coupling, from that cell's highest filled level to its lowest empty one", "program": "The DFT code, and icet 4.0 for the arrangement", "known_error": "In our tests on 44 magnetic insulators of 3d metals, HSE06 missed the measured gap, mostly an edge of absorption, by 0.7 eV on average, and was usually too wide."}, "notes": ["The gap is that of one small arrangement, whose outermost levels may lie on a few atoms, so it can differ in a larger cell.", "In our tests two codes' mixing energies differed by up to 1.3 meV per atom, which here would be 0.04 eV in the interaction parameter.", "r²SCAN+U can choose the wrong magnetic order for an end member, or give one to a crystal that really has none.", "The cell holds only 4 Ni atoms, so it is a rough stand-in for a random alloy.", "The distances are means over each shared site's 6 nearest atoms.", "The formation energy is relative to Mn's fitted energy, Ni's fitted energy, Mo's fitted energy and O₂'s fitted energy."], "values": {"band_gap_eV": 2.46, "mixing_energy_meV_per_atom": 2.9, "interaction_parameter_eV_per_shared_site": 0.093, "formation_energy_eV_per_atom": -1.984, "net_spin_moment_μB_per_atom": 0.0, "mean_sizes_of_spin_moments_in_atomic_spheres_μB": {"Mn": 4.09, "Ni": 1.7}, "density_g_per_cm3": 5.33, "volume_Å3_per_atom": 11.21, "volume_above_vegards_law_percent": -0.2, "mean_nearest_neighbour_distances_Å": {"Ni–O": 2.09, "Mn–O": 2.15}}, "structure": {"cell": {"a": 4.747, "b": 5.742, "c": 4.937, "beta": 89.75}, "sites": [[{"Ni": 0.25, "Mn": 0.75}, "2e", 0, 0.179, 0.25], ["Mo", "2f", 0.5, 0.6861, 0.25], ["O", "4g", 0.2463, 0.1236, 0.8997], ["O", "4g", 0.2855, 0.3953, 0.4425]], "relaxed_in": "r²SCAN+U", "starting_structure": "one between the relaxed NiMoO4 and MnMoO4, both begun in the structure of NiMoO4, which is a calculated one from the Materials Project"}, "ground_state": {"method": "r²SCAN+U", "program": "dft", "energy_above_hull_meV_per_atom": 3}, "notes_on_the_results": {"notes": ["The cell's spins were started in the antiferromagnetic order that was found for MnMoO4. No other start was tried, so a lower state may exist, and a real alloy's spins may be disordered. The mixing energy is taken from each end member's own lowest state, which for NiMoO4 is antiferromagnetic.", "The structure is the supercell's average, in NiMoO4's symmetry, and the atoms lie up to 0.09 Å from its sites. A learned potential took the relaxation's first steps, and DFT finished it.", "The MnMoO₄ on the hull lies 17 meV per atom below a measured form, which is in space group C2/m (COD 1527061)."]}, "run_times": {"this_property": ["r²SCAN+U single point, 14 runs: from 7 s (12 atoms, 72 k-points, light settings) to 2.0 min (24 atoms, 150 k-points, spin-polarised) on 4 vCPUs, summing to 5.0 min.", "r²SCAN+U single point, 7 runs (spin-polarised): from 7 s (24 atoms, 45 k-points, light settings) to 14 s (12 atoms, 300 k-points) on 16 vCPUs, summing to 65 s.", "r²SCAN+U relaxation (12 atoms, 72 k-points, spin-polarised, 7 steps): 22 s on 4 vCPUs (Intel Xeon 6975P-C).", "r²SCAN+U single point with band energies, 2 runs (24 atoms, 150 k-points, spin-polarised): 24 s (bands at 91 k-points) and 65 s (bands at 50 k-points) on 16 vCPUs.", "r²SCAN+U single point with band energies (24 atoms, 150 k-points, bands at 30 k-points, spin-polarised): 4 s on one H100 GPU.", "The learned potential PET-OMat, first guess at the structure, which DFT may not use (12 atoms): 9 s on 4 vCPUs (AMD EPYC).", "r²SCAN+U single point, 13 runs (spin-polarised): from 11 s (12 atoms, 72 k-points, light settings) to 20 s (24 atoms, 32 k-points, light settings) on 4 vCPUs (AMD EPYC), summing to 3.2 min.", "r²SCAN+U single point, 8 runs (spin-polarised): from 8 s (24 atoms, 36 k-points, light settings) to 6.6 min (96 atoms, 4×4×4 k-mesh) on 16 vCPUs (AMD EPYC), summing to 8.1 min.", "r²SCAN+U relaxation, 2 runs (spin-polarised): 13 s (12 atoms, 72 k-points, 7 steps) and 1.9 min (96 atoms, 8 k-points, 6 steps) on 16 vCPUs (AMD EPYC).", "r²SCAN+U single point with band energies, 6 runs (spin-polarised): from 23 s (24 atoms, 150 k-points, bands at 20 k-points) to 11 min (96 atoms, 4×4×4 k-mesh, bands at 45 k-points) on 16 vCPUs (AMD EPYC), summing to 29 min.", "The learned potential PET-OMat, relaxations of the shaken end members, with the choice of their supercell (96 atoms): 39 s on 4 vCPUs (Intel Xeon).", "icet and the learned potential PET-OMat, search for a special quasirandom structure, and its relaxation to start DFT from (96 atoms): 28 s on 4 vCPUs (Intel Xeon).", "HSE06 single point with band energies (96 atoms, 8 k-points, bands at 3 k-points, spin-polarised): 7.5 min on 32 vCPUs (AMD EPYC).", "Together these used 16 vCPU-hours and 4 s of an H100.", "Its runs, timed or not, include those on its pure end members."]}}